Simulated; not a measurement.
{"formula": "LiHg2Br5", "space_group": "P1", "property": "band gap", "method": {"name": "HSE06, without phonons or spin–orbit coupling, but for the values that name the coupling", "program": "dft", "known_error": "In our tests on 150 semiconductors to which it gave 1 to 4 eV, HSE06 missed the measured gap by 0.3 eV on average, and was up to about 1 eV too narrow in ionic ones."}, "notes": ["The change that spin–orbit coupling makes to the gap is from HSE06 made self-consistent with it.", "In our tests on 16 gaps under 4 eV, HSE06 with the coupling was 0.2 eV narrower than measured on average, and it can be 1 eV narrower in an ionic crystal.", "Coordinates of k are in the reciprocal axes of the conventional cell."], "caution": "The crystal's structure or ground state is in some doubt; see the notes after the results.", "structure": {"cell": {"a": 6.852, "b": 5.584, "c": 6.87, "alpha": 71.43, "beta": 82.86, "gamma": 69.11}, "sites": [["Li", "1a", 0, 0, 0], ["Hg", "1a", 0.5542, 0.5383, 1.0062], ["Hg", "1a", 0.9965, 0.5036, 0.4735], ["Br", "1a", 0.2317, 0.7646, 0.3548], ["Br", "1a", 0.352, 0.985, 0.7788], ["Br", "1a", 0.6208, 1.0626, 0.2229], ["Br", "1a", 0.7595, 0.2593, 0.6447], ["Br", "1a", 0.977, 0.5118, 0.0165]], "relaxed_in": "r²SCAN+rVV10", "starting_structure": "a calculated one from the Alexandria database"}, "values": {"band_gap_eV": 3.07, "gap_type": "indirect, but nearly direct", "valence_top_at": "zone-boundary point k = (0.5, 0.5, 0.5)", "conduction_bottom_at": "Γ", "least_direct_gap_eV": 3.1, "least_direct_gap_at": "Γ", "band_gap_with_spin_orbit_eV": 2.99, "least_direct_gap_with_spin_orbit_eV": 3.01}, "ground_state": {"method": "r²SCAN+rVV10", "program": "dft", "energy_above_hull_meV_per_atom": 53, "band_gap_eV": 2.33, "band_gap_with_spin_orbit_eV": 2.26, "magnetic_order": "none"}, "notes_on_the_results": {"notes": ["The remaining notes are on the crystal's structure and ground state.", "The crystal's relaxation moved far from the starting structure."]}, "run_times": {"this_property": ["HSE06 single point with band energies, 2 runs (8 atoms): 12 s (18 k-points, bands at 2 k-points) and 30 s (48 k-points, bands at 6 k-points) on 16 vCPUs (Intel Xeon).", "HSE06+SOC single point with band energies (8 atoms, 18 k-points, bands at 2 k-points): 70 s on 16 vCPUs (Intel Xeon).", "Together these used 30 vCPU-minutes."]}}